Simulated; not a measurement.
{"formula": "C14H26Cl4Hg2N2O4P2S2", "space_group": "P-1", "property": "spin–orbit splittings at the band edges", "method": {"name": "r²SCAN with spin–orbit coupling", "program": "dft", "known_error": "In our tests on 11 semiconductors with no atom heavier than tellurium, r²SCAN's split-off energies were typically 5% under the measured ones (in Carrier and Wei, arXiv:cond-mat/0403409), while its gaps are usually too narrow, and its spin splittings have had only one test against measurement (Sakano et al., arXiv:1205.3005)."}, "notes": ["The bands, and so the gap, were made self-consistent with spin–orbit coupling, with no atom moved.", "The crystal has an inversion, which with time reversal keeps every level twofold, so no band's spins are split.", "Coordinates of k are in the reciprocal axes of the conventional cell.", "The remaining notes are on the crystal's structure and ground state.", "The gap in r²SCAN+rVV10 is typically 20 to 30% too narrow, by our tests."], "values": {"r²SCAN_gap_without_the_coupling_eV": 2.54, "r²SCAN_gap_with_the_coupling_eV": 2.55, "valence_top_at": "zone-boundary point k = (0, 0, 0.5)", "conduction_bottom_at": "zone-boundary point k = (0, 0, 0.5)", "valence_spin_splitting_meV": 0, "valence_spin_splitting_coefficient_α_eV_Å": 0, "conduction_spin_splitting_meV": 0, "conduction_spin_splitting_coefficient_α_eV_Å": 0}, "structure": {"cell": {"a": 7.448, "b": 7.387, "c": 12.614, "alpha": 100.97, "beta": 102.84, "gamma": 102.72}, "sites": [["N", "2i", 0.25, 0.3829, 0.2819], ["H", "2i", 0.0484, 0.8662, 0.5379], ["H", "2i", 0.0654, 0.8256, 0.1898], ["H", "2i", 0.0281, 0.9373, 0.7364], ["H", "2i", 0.1578, 0.4834, 0.4782], ["H", "2i", 0.2145, 0.0882, 0.6183], ["H", "2i", 0.2506, 0.7089, 0.2008], ["H", "2i", 0.2038, 0.9936, 0.3971], ["H", "2i", 0.2942, 0.8806, 0.5869], ["H", "2i", 0.3045, 0.3182, 0.222], ["H", "2i", 0.2753, 0.9535, 0.7856], ["H", "2i", 0.3761, 0.0395, 0.3217], ["H", "2i", 0.3833, 0.8697, 0.4036], ["H", "2i", 0.3818, 0.5792, 0.6663], ["Hg", "2i", 0.3784, 0.7015, 0.9734], ["C", "2i", 0.1636, 0.7744, 0.2471], ["C", "2i", 0.1475, 0.8902, 0.7152], ["C", "2i", 0.1774, 0.933, 0.6077], ["C", "2i", 0.2886, 0.9285, 0.3491], ["C", "2i", 0.3073, 0.4906, 0.4867], ["C", "2i", 0.3727, 0.4445, 0.3923], ["C", "2i", 0.4338, 0.5451, 0.5934], ["P", "2i", 0.038, 0.4132, 0.2381], ["O", "2i", 0.0426, 0.6273, 0.2839], ["O", "2i", 0.1033, 0.6812, 0.6997], ["S", "2i", 0.0354, 0.6898, 0.9275], ["Cl", "2i", 0.3982, 0.104, 0.1127], ["Cl", "2i", 0.4203, 0.357, 0.8556]], "relaxed_in": "r²SCAN+rVV10", "starting_structure": "a measured one from the Crystallography Open Database"}, "ground_state": {"method": "r²SCAN+rVV10", "program": "dft", "energy_above_hull_meV_per_atom": 142, "magnetic_order": "none"}, "notes_on_the_results": {"notes": ["Without the coupling, neither edge is a threefold level that lies clear of the other bands, so no split-off energy is given.", "The remaining notes are on the crystal's structure and ground state.", "Its volume ends 5% smaller than in the measured structure from which it began. The calculation leaves out thermal and zero-point expansion."]}, "run_times": {"this_property": ["r²SCAN single point, 2 runs (56 atoms): 10 s (18 k-points) and 33 s (75 k-points) on 16 vCPUs (AMD EPYC).", "r²SCAN single point with band energies, 2 runs (56 atoms, 18 k-points): 18 s (bands at 23 k-points) and 34 s (bands at 89 k-points) on 16 vCPUs (AMD EPYC).", "r²SCAN+SOC single point with band energies (56 atoms, 18 k-points, with a search for the band edges over many further k-points): 34 s on 16 vCPUs (AMD EPYC).", "Together these used 34 vCPU-minutes."]}}